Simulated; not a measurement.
{"title": "Selective deposition: Ru(tmm)(CO)₃ [tricarbonyl(trimethylenemethane)ruthenium] on a layer of the inhibitor Si(nPr)(OMe)₃ [trimethoxy(propyl)silane] on amorphous TiO₂ with 4.1 OH per nm²", "layer": {"each_molecule_binds_by": "Si(nPr)(OMe)₃ + H* → SiC₅H₁₃O₂* + CH₄O", "molecules_in_the_full_cell": 3, "molecules_per_nm2": 2.0, "note": "The layer is taken as given here, whether or not it would form and last at a process's temperature."}, "notation": "A star marks what is bound to the surface, and an inhibitor's group is written as its formula in square brackets.", "series": [{"series": "Selective deposition: Ru(tmm)(CO)₃ [tricarbonyl(trimethylenemethane)ruthenium] on a layer of Si(nPr)(OMe)₃ [trimethoxy(propyl)silane] on each surface", "what_changes": "the surface"}, {"series": "Selective deposition: each precursor on a layer of Si(nPr)(OMe)₃ [trimethoxy(propyl)silane] on amorphous TiO₂ with 4.1 OH per nm²", "what_changes": "the precursor"}, {"series": "Selective deposition: Ru(tmm)(CO)₃ [tricarbonyl(trimethylenemethane)ruthenium] on a layer of each inhibitor on amorphous TiO₂ with 4.1 OH per nm²", "what_changes": "the inhibitor"}], "method": {"slab": "The slab is a free film of fixed area, which a learned potential quenched from the melt and r²SCAN+rVV10 relaxed. Its lower part is held, and its back is bare. r²SCAN+rVV10 chose the places of three split water molecules on top, and found none of the potential's annealed forms lower. Learned potentials proposed the layer's packing. For this record DFT relaxed all but the 47 held atoms of the slab's 177 (Ti₃₆Si₃C₁₅H₄₂O₈₁), in a periodic cell of 13.00 by 13.00 Å at 120° (1.46 nm²) that is 30 Å high. Those atoms and that height are the full layer's.", "dft": "Plane-wave PAW DFT, with a cutoff of 540 eV (around which the plane waves fade out), the Γ point alone, Gaussian smearing of 0.01 eV and a dipole correction. Each gas is one molecule in a box, at the same cutoff. Structures were converged on r²SCAN+rVV10's own forces, to 0.05 eV/Å, or at worst 0.1, unless a doubt says otherwise, by our optimiser, in which a learned potential only chooses the next point. Each energy is then a single point with a search for lower electronic states, magnetic ones included. The values in HSE06-D3(BJ), optB88-vdW, rev-vdW-DF2 and ωB97M-V are such single points on r²SCAN+rVV10's structures, and not those methods' own minima or saddles.", "search": "The structures were proposed by the potential PET-MAD (PET-MAD-S 1.6, learned from r²SCAN without spin), with D3(BJ) added. For binding, the whole precursor was dropped on the layer from up to 30 starts, and the lowest were briefly annealed with the layer. A reaction's own start counts as bound too, unless the potential's way in to it has a hump that would hinder it. A lower start behind such a hump is noted, or listed as a reaction if it binds by over 1.8 eV. Each search's energies count from the lowest, in DFT, of a few forms of the layer alone, among them any lower one that it had itself made. These reactions were searched, unless a note says otherwise: the sort that is fastest on the clean face and up to two others, at the roomiest places that the layer leaves, and the likeliest of a few sorts of attack on the inhibitor. For each, the precursor was lowered into the layer from up to 30 starts, held with its bonds half made, and annealed. The lowest structures were climbed to saddles, or scanned along those bonds. Where the top was low, the precursor was also drawn back out by stages, to look for a higher point on its way in. DFT then converged the best path's top and its products, but didn't follow the path between them. A saddle has a negative curvature in DFT along the reacting bonds, and may have soft unstable motions besides. Where none was reached, the top is a structure that springs held, without the springs' energy, which can lie above or below the true saddle. Where the way in has a top too, the values are for the one whose free energy at 500 K is estimated to be higher, and each rate takes whichever is higher by its own method and temperature. A second learned potential also annealed some of the best structures, and its structure is used where DFT found that clearly lower. A lower pose or path, or another reaction altogether, may exist.", "warnings": "The optimiser's points go through the program's interface for dynamics, which can warn of a trajectory's energy whenever the search jumps to an unrelated structure. A real change of electronic state at a given structure shows against its single point, and is then listed as a doubt.", "states": "All of these are r²SCAN+rVV10's, unless a key names another method. An atom's number is its place in the cell, and a bonded neighbour is any atom within about 1.3 times the sum of the covalent radii, which at a saddle can be a mere contact. Energies count from the surface before the step, with any arriving gas far away. A slab's gap and edges are those of the whole thin slab at its k-points, surface states and underside included, so they aren't the material's own. The dipole is the whole cell's, and is positive where its positive end is on top. The room above a site is the mean distance to the inhibitors' nearest heavy atom from points 1.5, 3 and 4.5 Å above it, each counted up to 6 Å. Positions are those of the precursor and the atoms that hold it, with the vacuum along +z.", "rates": "Rates are by transition-state theory, from each named method's energies on r²SCAN+rVV10's structures, with a value for each temperature. The spread is the range of the methods' logarithms. rev-vdW-DF2 and optB88-vdW are close kin, so their agreement shows little. Gases are ideal, with their translation, rigid rotation, symmetry number and spin. Calculated vibrations are r²SCAN+rVV10's harmonic ones, of the whole molecule and of the surface's light atoms that it engages. A small imaginary one counts as real, and any under 50 cm⁻¹ is raised to that. Estimated vibrations come from a rule of ours, which turns a gas's rigid motions into soft vibrations and is fitted to calculated ones, so their prefactors are only typical ones. On 919 calculated states, most of them outside that fit, it misses the free energy's thermal part by 12% on average (about 13-fold in a rate at 280 °C), and by far more with bulky ligands, so it's shifted to match a like calculated state where there is one. For a bulky precursor that is bonded or reacting on an insulator's layer, that shift instead comes from fits of ours to how tightly its structure is held, made on about 4,000 calculated states. With each face left out in turn, they miss those states' thermal part by 5% on average (about threefold in a rate at 250 °C). They're less sure in the most crowded states, and at a top that is no saddle. Every site is taken to cover 0.2 nm², to match the calculated one, to ignore its neighbours and to trap each molecule that strikes it while it's empty. Desorption follows from that by detailed balance. “At once” marks a constant over kT/h, about 10¹³ s⁻¹, where this theory fails and no spread is given. A reaction's rate is how fast an unreacted site is converted for good, if that were its only reaction. A product can fall back until its by-product leaves, or until a further step uses it up, which is assumed to take a second. Only the time that a site spends unreacted is counted, so a rate can exceed that step's. The rate includes the wait for a molecule, so it can't exceed the collisions, and methods that all reach that limit may still differ on the barrier. Tunnelling, other conformers and a weakly bound molecule's free gliding are left out, so the spread isn't the whole error. These are single steps on an ideal face, and not rates of growth."}, "known_errors": ["This method's transition states missed our check against measurements: r²SCAN+rVV10 put 18 of 19, mostly of small molecules on silicon and metals, lower against the gas than experiments do, and was off by 0.38 eV on average (76% of their mean size, or 3.7 decades in a rate at 250 °C), and rev-vdW-DF2 by 0.30 eV (59%). A second check judged r²SCAN+rVV10's mean errors by pass marks that we fixed beforehand. Its measurements are mostly of small molecules, and its desorptions mostly of weakly bound ones, near 200 K. The 55 free-energy barriers to desorption from metals were 22% off, mostly too high, which passes, but is no better than guessing one value for all (rev-vdW-DF2 was 30% off, mostly too low, and misses). Without Au and Ag r²SCAN+rVV10's error is 32%, which would miss. The 31 on bare oxides and graphite were 18% off, which passes (rev-vdW-DF2 was 29% off, and misses). The 20 prefactors of desorption were 1.5 decades off, mostly too high, which only just passes, but is no better than guessing one value for all. The 16 free-energy barriers to a first reaction on metals were 26% off, mostly too low, which misses (rev-vdW-DF2 was 26% off, mostly too low, and misses). The 14 free-energy barriers to a layer's decomposition on metals were 51% off, mostly too high, which misses, and is no better than guessing one value for all (rev-vdW-DF2 was 50% off, and misses). The worst was four times too high, in a perfect layer that left its fragments no free site, and 3 more layers gave no value. The 10 chances that a precursor reacts at a collision were 4.2 decades off, too high in 8, which misses, and is no better than guessing one value for all (rev-vdW-DF2 was 4.0 decades off, too high in 8, and misses). About half of those references are our estimates from the dose that saturates a face, whereas the calculation is for its best site. The 12 chances that H₂ or CH₄ reacts at a collision with a metal were 1.6 decades off, too high in 12, which passes (rev-vdW-DF2 was 1.0 decades off, too high in 10, and passes). The 43 full layers' densities were 27% off, which misses. On metals the outcome was right for 42 of 43 molecules that react on heating, and 18 of 27 that leave whole, which misses. Another 5 of its slowest cases hadn't ended. No rate was checked for a precursor of Mo, Ru or Hf, on a native oxide, or for any precursor on a layer.", "The layer is one packing in a small periodic cell, on an ideal slab, and a missing molecule repeats in every cell. A real layer has a range of gaps, and boundaries and dirt, and can spread aside to make room. A co-reactant can also change it, as by hydrolysing a silane's remaining ligands. So these numbers don't say whether a real film grows. No barrier in a layer has been checked against a measurement.", "Forty cases on layers were searched again, from another seed and with twice the effort. In r²SCAN+rVV10, 76 bound states moved by 0.06 eV on average (5% of the binding), and three were lower by 0.2 to 0.9 eV. 126 reactions' tops moved by 0.15 eV (13% of their mean distance from the gas's level): 12 were lower by 0.2 to 1.3 eV, and 14 higher by 0.2 to 1.0. So the fastest rate at 250 °C moved over a hundredfold on 17 of 75 faces. Both searches share their potentials and their rules for sites, and can miss the same path.", "Outside the rates, energies are electronic ones, extrapolated to no smearing, with no zero-point, thermal or entropy terms and no spin–orbit coupling. They hold for this slab and coverage, and the slab's size wasn't varied for this case.", "These are calculated steps on ideal slabs, and no forecast of whether or where a film grows, even where the methods agree. A rule that we built on such steps called 22 of 50 published cases of selective deposition rightly (44%), where always saying “no selectivity” gets 25."], "on_the_full_layer": {"the_layer_alone": {"room_above_the_roomiest_site_Å": 3.4, "gap_eV": {"r²SCAN+rVV10": 2.71, "HSE06-D3(BJ)": 3.86}, "band_edges_from_the_vacuum_eV": {"r²SCAN+rVV10": {"highest_filled": -6.54, "lowest_empty": -3.84}, "HSE06-D3(BJ)": {"highest_filled": -7.26, "lowest_empty": -3.4}}, "dipole_e_Å": 0.93}, "binding": {"value": {"quantity": "adsorption energy of the whole precursor, which is negative where it binds", "eV": {"r²SCAN+rVV10": -0.66, "HSE06-D3(BJ)": -0.7, "optB88-vdW": -0.87, "rev-vdW-DF2": -0.59, "ωB97M-V": -0.72}, "agreement": "The slab's 5 methods with dispersion agree on the sign, and span 0.28 eV, or 42% of r²SCAN+rVV10's value."}, "held_by": "no bond or hydrogen bond, going by distances", "shortest_distances_Å": {"its H to an inhibitor's O": 2.47}, "height_of_its_Ru_above_the_undisturbed_layer's_highest_heavy_atom_Å": 0.1, "bader_charge_of_the_bound_molecule_e": 0.0}, "reactions": [{"sort": "addition of the face's O–H to its tmm ligand and its Ru", "equation": "O–H* + Ru(tmm)(CO)₃ → O–Ru(CO)₃(tmm·H)*"}, {"sort": "loss of its CO to the gas", "equation": "Ru(tmm)(CO)₃ → Ru(tmm)(CO)₂* + CO", "outcome": "DFT converged a saddle, which in the learned potential leads from the whole precursor to the products. On the way in between the inhibitors, the potential found no hump that lay above both its own top of the reaction and a level 1.1 eV under the gas.", "values": [{"quantity": "energy of the saddle, from the layer and the gas apart", "eV": {"r²SCAN+rVV10": 1.29, "HSE06-D3(BJ)": 1.25, "optB88-vdW": 0.93, "rev-vdW-DF2": 1.35, "ωB97M-V": 1.02}, "agreement": "The slab's 5 methods with dispersion agree on the sign, and span 0.42 eV, or 33% of r²SCAN+rVV10's value."}, {"quantity": "barrier, from the bound precursor to the saddle", "eV": {"r²SCAN+rVV10": 1.95, "HSE06-D3(BJ)": 1.95, "optB88-vdW": 1.8, "rev-vdW-DF2": 1.94, "ωB97M-V": 1.74}, "agreement": "The slab's 5 methods with dispersion span 0.21 eV, or 11% of r²SCAN+rVV10's value."}, {"quantity": "that top less the same reaction's on the clean face, each from its own reactants apart, in its own cell and at its own best site, which needn't be the same one", "eV": {"r²SCAN+rVV10": 0.31, "HSE06-D3(BJ)": 0.45, "optB88-vdW": 0.2, "rev-vdW-DF2": 0.3}, "agreement": "The slab's 4 methods with dispersion agree on the sign, and span 0.25 eV, or 81% of r²SCAN+rVV10's value."}, {"quantity": "reaction energy with all the products on the surface, from the layer and the gas apart", "eV": {"r²SCAN+rVV10": 0.76, "HSE06-D3(BJ)": 0.77, "optB88-vdW": 0.48, "rev-vdW-DF2": 0.93, "ωB97M-V": 0.52}, "agreement": "The slab's 5 methods with dispersion agree on the sign, and span 0.45 eV, or 59% of r²SCAN+rVV10's value."}, {"quantity": "reaction energy with its last product in the gas, from the layer and the gas apart", "eV": {"r²SCAN+rVV10": 1.03, "HSE06-D3(BJ)": 1.02, "optB88-vdW": 0.81, "rev-vdW-DF2": 1.12, "ωB97M-V": 0.81}, "agreement": "The slab's 5 methods with dispersion agree on the sign, and span 0.31 eV, or 30% of r²SCAN+rVV10's value."}], "notes": ["ωB97M-V's values are less sure, since the program warned of the reaction's top and the products on the surface (unconfirmed state)."], "states": [{"state": "the reaction's top", "energy_eV": 1.29, "lengths_Å": {"Ru178–O86": 2.86, "Ru178–C191": 3.08}, "height_of_its_Ru_above_the_undisturbed_layer's_highest_heavy_atom_Å": -2.3, "bonded_neighbours_Å": {"O86": "Ti49 1.78, Ti82 1.90", "Ru178": "C189 1.87, C193 1.87, C180 2.08, C181 2.12, C182 2.27, C179 2.30", "C191": "O192 1.13"}, "bader_charges_e": {"O86": -1.09, "Ru178": 0.86, "C191": 1.21}, "gap_eV": {"r²SCAN+rVV10": 1.57, "HSE06-D3(BJ)": 2.49}, "dipole_e_Å": 0.85}, {"state": "the products on the surface", "energy_eV": 0.76, "lengths_Å": {"Ru178–O86": 2.18, "Ru178–C191": 5.13}, "height_of_its_Ru_above_the_undisturbed_layer's_highest_heavy_atom_Å": -3.0, "bonded_neighbours_Å": {"O86": "Ti49 1.83, Ti82 1.91, Ru178 2.18", "Ru178": "C189 1.86, C193 1.89, C180 2.08, C181 2.16, C179 2.23, C182 2.30, O86 2.18", "C191": "O192 1.13"}, "bader_charges_e": {"O86": -1.13, "Ru178": 0.89, "C191": 1.22}, "gap_eV": {"r²SCAN+rVV10": 1.79, "HSE06-D3(BJ)": 2.63}, "dipole_e_Å": 0.97}, {"state": "the surface without what leaves", "energy_eV": 1.03, "lengths_Å": {"Ru178–O86": 2.19}, "height_of_its_Ru_above_the_undisturbed_layer's_highest_heavy_atom_Å": -3.0, "bonded_neighbours_Å": {"O86": "Ti49 1.82, Ti82 1.91, Ru178 2.19", "Ru178": "C189 1.86, C193 1.89, C180 2.07, C181 2.16, C179 2.23, C182 2.30, O86 2.19"}, "bader_charges_e": {"O86": -1.13, "Ru178": 0.9}, "gap_eV": {"r²SCAN+rVV10": 1.76, "HSE06-D3(BJ)": 2.6}, "dipole_e_Å": 0.97}]}, {"sort": "an attack at a lone pair of the inhibitor's O", "equation": "[C₅H₁₃O₂Si]* + Ru(tmm)(CO)₃ → [C₅H₁₃O₂Si]Ru(tmm)(CO)₂* + CO", "outcome": "DFT converged a saddle. On the way in between the inhibitors, the potential found no hump that lay above both its own top of the reaction and a level 1.1 eV under the gas.", "doubts": ["Some of these results are doubtful; see the notes after them."], "values": [{"quantity": "energy of the saddle, from the layer and the gas apart", "eV": {"r²SCAN+rVV10": 1.05, "HSE06-D3(BJ)": 1.07, "optB88-vdW": 0.75, "rev-vdW-DF2": 1.13, "ωB97M-V": 0.87}, "agreement": "The slab's 5 methods with dispersion agree on the sign, and span 0.38 eV, or 36% of r²SCAN+rVV10's value."}, {"quantity": "barrier, from the bound precursor to the saddle", "eV": {"r²SCAN+rVV10": 1.71, "HSE06-D3(BJ)": 1.77, "optB88-vdW": 1.62, "rev-vdW-DF2": 1.71, "ωB97M-V": 1.59}, "agreement": "The slab's 5 methods with dispersion span 0.18 eV, or 11% of r²SCAN+rVV10's value."}, {"quantity": "reaction energy with all the products on the surface, from the layer and the gas apart", "eV": {"r²SCAN+rVV10": 0.74, "HSE06-D3(BJ)": 0.71, "optB88-vdW": 0.44, "rev-vdW-DF2": 0.85, "ωB97M-V": 0.39}, "agreement": "The slab's 5 methods with dispersion agree on the sign, and span 0.46 eV, or 62% of r²SCAN+rVV10's value."}, {"quantity": "reaction energy with its last product in the gas, from the layer and the gas apart", "eV": {"r²SCAN+rVV10": 0.94, "HSE06-D3(BJ)": 0.92, "optB88-vdW": 0.71, "rev-vdW-DF2": 1.03, "ωB97M-V": 0.6}, "agreement": "The slab's 5 methods with dispersion agree on the sign, and span 0.43 eV, or 46% of r²SCAN+rVV10's value."}], "states": [{"state": "the reaction's top", "energy_eV": 1.05, "lengths_Å": {"Ru178–O148": 2.73, "Ru178–C189": 2.7}, "height_of_its_Ru_above_the_undisturbed_layer's_highest_heavy_atom_Å": -1.1, "bonded_neighbours_Å": {"O148": "C147 1.43, Si136 1.65", "Ru178": "C193 1.88, C191 1.88, C180 2.07, C182 2.13, C181 2.27, C179 2.31", "C189": "O190 1.14"}, "bader_charges_e": {"O148": -1.41, "Ru178": 0.89, "C189": 1.12}, "gap_eV": {"r²SCAN+rVV10": 1.62, "HSE06-D3(BJ)": 2.5}, "dipole_e_Å": 0.9}, {"state": "the products on the surface", "energy_eV": 0.74, "lengths_Å": {"Ru178–O148": 2.35, "Ru178–C189": 5.59}, "height_of_its_Ru_above_the_undisturbed_layer's_highest_heavy_atom_Å": -1.5, "bonded_neighbours_Å": {"O148": "C147 1.44, Si136 1.67, Ru178 2.35", "Ru178": "C191 1.87, C193 1.88, C180 2.07, C182 2.15, C179 2.27, C181 2.27, O148 2.35", "C189": "O190 1.13"}, "bader_charges_e": {"O148": -1.39, "Ru178": 0.9, "C189": 1.22}, "gap_eV": {"r²SCAN+rVV10": 1.56, "HSE06-D3(BJ)": 2.49}, "dipole_e_Å": 0.71}, {"state": "the surface without what leaves", "energy_eV": 0.94, "lengths_Å": {"Ru178–O148": 2.35}, "height_of_its_Ru_above_the_undisturbed_layer's_highest_heavy_atom_Å": -1.5, "bonded_neighbours_Å": {"O148": "C147 1.45, Si136 1.67, Ru178 2.35", "Ru178": "C191 1.87, C193 1.88, C180 2.07, C182 2.14, C179 2.27, C181 2.27, O148 2.35"}, "bader_charges_e": {"O148": -1.39, "Ru178": 0.9}, "gap_eV": {"r²SCAN+rVV10": 1.57, "HSE06-D3(BJ)": 2.51}, "dipole_e_Å": 0.72}], "positions_Å": {"the reaction's top": "Si136 7.14 11.56 16.62; C147 6.73 9.68 18.49; O148 6.74 11.07 18.14; Ru178 6.20 12.48 20.41; C179 6.91 11.30 22.26; C180 5.52 11.54 22.12; C181 4.81 10.84 21.11; C182 5.16 12.94 22.21; H183 7.49 11.89 22.95; H184 7.29 10.31 22.02; H185 3.76 11.08 20.96; H186 5.12 9.84 20.82; H187 4.13 13.22 22.06; H188 5.72 13.57 22.90; C189 8.75 11.61 20.15; O190 9.70 11.88 20.71; C191 7.27 14.04 20.51; O192 7.79 15.04 20.70; C193 4.92 13.28 19.29; O194 4.03 13.79 18.76"}, "notes_on_the_results": {"doubts": ["Its saddle wasn't followed down to the reactants and the products."]}}], "rates": {"celsius": [150, 250, 350], "gas_pressure_Pa": 10, "log10_collisions_with_a_site_per_second": [4.2, 4.2, 4.1], "the_whole_molecule": {"vibrations": "estimated", "entropy_of_adsorption_J_per_mol_K_at_250_C_and_1_bar": -184, "desorption": {"log10_prefactor_per_second_at_250_C": 17.6, "arrhenius_activation_energy_eV_at_250_C": {"r²SCAN+rVV10": 0.55, "rev-vdW-DF2": 0.47, "optB88-vdW": 0.76, "HSE06-D3(BJ)": 0.59, "ωB97M-V": 0.61}, "log10_rate_constant_per_second": {"r²SCAN+rVV10": [11.0, 12.3, "at once"], "rev-vdW-DF2": [11.9, 13.0, "at once"], "optB88-vdW": [8.5, 10.2, 11.4], "HSE06-D3(BJ)": [10.5, 11.9, 12.8], "ωB97M-V": [10.3, 11.7, 12.6], "spread": [3.4, 2.8, null]}}, "log10_share_of_sites_taken_if_it_did_not_react": {"r²SCAN+rVV10": [-6.8, -8.1, -9.0], "rev-vdW-DF2": [-7.7, -8.8, -9.6], "optB88-vdW": [-4.3, -6.1, -7.3], "HSE06-D3(BJ)": [-6.3, -7.7, -8.7], "ωB97M-V": [-6.1, -7.5, -8.5], "spread": [3.4, 2.7, 2.3]}}, "reactions": [{"equation": "O–H* + Ru(tmm)(CO)₃ → O–Ru(CO)₃(tmm·H)*"}, {"equation": "Ru(tmm)(CO)₃ → Ru(tmm)(CO)₂* + CO", "vibrations": "estimated", "over_its_transition_state_from_the_bound_molecule": {"log10_prefactor_per_second_at_250_C": 13.0, "log10_rate_constant_per_second": {"r²SCAN+rVV10": [-9.8, -5.4, -2.5], "rev-vdW-DF2": [-9.7, -5.3, -2.4], "optB88-vdW": [-8.0, -4.0, -1.3], "HSE06-D3(BJ)": [-9.9, -5.5, -2.5], "ωB97M-V": [-7.3, -3.5, -0.8], "spread": [2.6, 2.0, 1.7]}}, "log10_rate_per_site_per_second_if_it_were_the_only_reaction": {"r²SCAN+rVV10": [-16.6, -13.6, -11.5], "rev-vdW-DF2": [-17.3, -14.2, -12.0], "optB88-vdW": [-12.3, -10.1, -8.5], "HSE06-D3(BJ)": [-16.2, -13.2, -11.2], "ωB97M-V": [-13.4, -11.0, -9.3], "spread": [5.0, 4.1, 3.5]}}, {"equation": "[C₅H₁₃O₂Si]* + Ru(tmm)(CO)₃ → [C₅H₁₃O₂Si]Ru(tmm)(CO)₂* + CO, where the inhibitor's group is in square brackets", "vibrations": "estimated", "over_its_transition_state_from_the_bound_molecule": {"log10_prefactor_per_second_at_250_C": 13.0, "arrhenius_activation_energy_eV_at_250_C": {"r²SCAN+rVV10": 1.68, "rev-vdW-DF2": 1.68, "optB88-vdW": 1.59, "HSE06-D3(BJ)": 1.74, "ωB97M-V": 1.56}, "log10_rate_constant_per_second": {"r²SCAN+rVV10": [-7.0, -3.2, -0.6], "rev-vdW-DF2": [-7.1, -3.2, -0.6], "optB88-vdW": [-5.9, -2.3, 0.1], "HSE06-D3(BJ)": [-7.8, -3.8, -1.1], "ωB97M-V": [-5.6, -2.0, 0.4], "spread": [2.2, 1.8, 1.5]}}, "log10_reverse_rate_constant_per_second": {"r²SCAN+rVV10": [8.8, 9.5, 10.0], "rev-vdW-DF2": [9.2, 9.8, 10.2], "optB88-vdW": [9.0, 9.6, 10.1], "HSE06-D3(BJ)": [8.3, 9.0, 9.6], "ωB97M-V": [6.8, 7.9, 8.6], "spread": [2.4, 1.9, 1.6]}, "desorption_of_its_by_product": {"log10_rate_constant_per_second": {"r²SCAN+rVV10": ["at once", "at once", "at once"], "rev-vdW-DF2": ["at once", "at once", "at once"], "optB88-vdW": [12.9, "at once", "at once"], "HSE06-D3(BJ)": ["at once", "at once", "at once"], "ωB97M-V": ["at once", "at once", "at once"]}}, "log10_chance_that_a_colliding_molecule_reacts_before_it_leaves": {"r²SCAN+rVV10": [-18.1, -15.5, -13.7], "rev-vdW-DF2": [-19.0, -16.2, -14.3], "optB88-vdW": [-14.4, -12.6, -11.3], "HSE06-D3(BJ)": [-18.3, -15.7, -13.9], "ωB97M-V": [-15.9, -13.7, -12.3], "spread": [4.6, 3.6, 3.0]}, "log10_rate_per_site_per_second_if_it_were_the_only_reaction": {"r²SCAN+rVV10": [-13.9, -11.3, -9.6], "rev-vdW-DF2": [-14.7, -12.1, -10.2], "optB88-vdW": [-10.2, -8.4, -7.1], "HSE06-D3(BJ)": [-14.1, -11.5, -9.8], "ωB97M-V": [-11.7, -9.6, -8.1], "spread": [4.5, 3.7, 3.1]}}]}}, "on_the_layer_with_one_molecule_missing": {"the_layer_alone": {"room_above_the_roomiest_site_Å": 4.4, "gap_eV": {"r²SCAN+rVV10": 2.94, "HSE06-D3(BJ)": 4.12}, "band_edges_from_the_vacuum_eV": {"r²SCAN+rVV10": {"highest_filled": -6.97, "lowest_empty": -4.03}, "HSE06-D3(BJ)": {"highest_filled": -7.71, "lowest_empty": -3.6}}, "dipole_e_Å": 0.76}, "binding": {"value": {"quantity": "adsorption energy of the whole precursor, which is negative where it binds", "eV": {"r²SCAN+rVV10": -0.82, "HSE06-D3(BJ)": -0.92, "optB88-vdW": -1.03, "rev-vdW-DF2": -0.68}, "agreement": "The slab's 4 methods with dispersion agree on the sign, and span 0.35 eV, or 43% of r²SCAN+rVV10's value."}, "held_by": "no bond or hydrogen bond, going by distances", "shortest_distances_Å": {"its O to the face's Ti": 3.49}, "height_of_its_Ru_above_the_undisturbed_layer's_highest_heavy_atom_Å": 0.1, "bader_charge_of_the_bound_molecule_e": -0.02}, "reactions": [{"sort": "addition of the face's O–H to its tmm ligand and its Ru", "equation": "O–H* + Ru(tmm)(CO)₃ → O–Ru(CO)₃(tmm·H)*"}, {"sort": "loss of its CO to the gas", "equation": "Ru(tmm)(CO)₃ → Ru(tmm)(CO)₂* + CO", "outcome": "DFT converged a saddle. On the way in between the inhibitors, the potential found no hump that lay above both its own top of the reaction and a level 1.1 eV under the gas.", "doubts": ["Some of these results are doubtful; see the notes after them."], "values": [{"quantity": "energy of the saddle, from the layer and the gas apart", "eV": {"r²SCAN+rVV10": 1.25, "HSE06-D3(BJ)": 1.18, "optB88-vdW": 1.03, "rev-vdW-DF2": 1.37}, "agreement": "The slab's 4 methods with dispersion agree on the sign, and span 0.34 eV, or 27% of r²SCAN+rVV10's value."}, {"quantity": "barrier, from the bound precursor to the saddle", "eV": {"r²SCAN+rVV10": 2.06, "HSE06-D3(BJ)": 2.1, "optB88-vdW": 2.06, "rev-vdW-DF2": 2.04}, "agreement": "The slab's 4 methods with dispersion span 0.06 eV, or 3% of r²SCAN+rVV10's value."}, {"quantity": "that top less the same reaction's on the clean face, each from its own reactants apart, in its own cell and at its own best site, which needn't be the same one", "eV": {"r²SCAN+rVV10": 0.27, "HSE06-D3(BJ)": 0.38, "optB88-vdW": 0.31, "rev-vdW-DF2": 0.31}, "agreement": "The slab's 4 methods with dispersion agree on the sign, and span 0.11 eV, or 41% of r²SCAN+rVV10's value."}, {"quantity": "reaction energy with all the products on the surface, from the layer and the gas apart", "eV": {"r²SCAN+rVV10": 0.81, "HSE06-D3(BJ)": 0.73, "optB88-vdW": 0.61, "rev-vdW-DF2": 0.96}, "agreement": "The slab's 4 methods with dispersion agree on the sign, and span 0.35 eV, or 43% of r²SCAN+rVV10's value."}, {"quantity": "reaction energy with its last product in the gas, from the layer and the gas apart", "eV": {"r²SCAN+rVV10": 1.09, "HSE06-D3(BJ)": 0.99, "optB88-vdW": 0.93, "rev-vdW-DF2": 1.15}, "agreement": "The slab's 4 methods with dispersion agree on the sign, and span 0.22 eV, or 20% of r²SCAN+rVV10's value."}], "states": [{"state": "the reaction's top", "energy_eV": 1.25, "lengths_Å": {"Ru158–O109": 2.69, "Ru158–C169": 2.81}, "height_of_its_Ru_above_the_undisturbed_layer's_highest_heavy_atom_Å": 0.6, "bonded_neighbours_Å": {"O109": "H110 0.97, Ti67 1.83", "Ru158": "C171 1.88, C173 1.88, C160 2.07, C161 2.13, C159 2.28, C162 2.29", "C169": "O170 1.13"}, "bader_charges_e": {"O109": -1.17, "Ru158": 0.88, "C169": 1.17}, "gap_eV": {"r²SCAN+rVV10": 1.27, "HSE06-D3(BJ)": 2.21}, "dipole_e_Å": 0.48}, {"state": "the products on the surface", "energy_eV": 0.81, "lengths_Å": {"Ru158–O109": 2.22, "Ru158–C169": 4.6}, "height_of_its_Ru_above_the_undisturbed_layer's_highest_heavy_atom_Å": 0.1, "bonded_neighbours_Å": {"O109": "H110 0.99, Ti67 1.85, Ru158 2.22", "Ru158": "C173 1.87, C171 1.88, C160 2.07, C161 2.16, C162 2.24, C159 2.26, O109 2.22", "C169": "O170 1.13"}, "bader_charges_e": {"O109": -1.19, "Ru158": 0.93, "C169": 1.24}, "gap_eV": {"r²SCAN+rVV10": 1.12, "HSE06-D3(BJ)": 2.08}, "dipole_e_Å": 0.43}, {"state": "the surface without what leaves", "energy_eV": 1.09, "lengths_Å": {"Ru158–O109": 2.22}, "height_of_its_Ru_above_the_undisturbed_layer's_highest_heavy_atom_Å": 0.2, "bonded_neighbours_Å": {"O109": "H110 0.99, Ti67 1.85, Ru158 2.22", "Ru158": "C173 1.87, C171 1.88, C160 2.07, C161 2.16, C162 2.25, C159 2.26, O109 2.22"}, "bader_charges_e": {"O109": -1.19, "Ru158": 0.93}, "gap_eV": {"r²SCAN+rVV10": 1.12, "HSE06-D3(BJ)": 2.06}, "dipole_e_Å": 0.36}], "notes_on_the_results": {"doubts": ["Its saddle wasn't followed down to the reactants and the products."]}}, {"sort": "an attack at a lone pair of the inhibitor's O", "equation": "[C₅H₁₃O₂Si]* + Ru(tmm)(CO)₃ → [C₅H₁₃O₂Si]Ru(tmm)(CO)₂* + CO", "outcome": "DFT converged a saddle, which in the learned potential leads from the whole precursor to the products. On the way in between the inhibitors, the potential found no hump that lay above both its own top of the reaction and a level 1.1 eV under the gas.", "values": [{"quantity": "energy of the saddle, from the layer and the gas apart", "eV": {"r²SCAN+rVV10": 1.34, "HSE06-D3(BJ)": 1.3, "optB88-vdW": 1.09, "rev-vdW-DF2": 1.39}, "agreement": "The slab's 4 methods with dispersion agree on the sign, and span 0.30 eV, or 22% of r²SCAN+rVV10's value."}, {"quantity": "barrier, from the bound precursor to the saddle", "eV": {"r²SCAN+rVV10": 2.16, "HSE06-D3(BJ)": 2.22, "optB88-vdW": 2.12, "rev-vdW-DF2": 2.07}, "agreement": "The slab's 4 methods with dispersion span 0.15 eV, or 7% of r²SCAN+rVV10's value."}, {"quantity": "reaction energy with all the products on the surface, from the layer and the gas apart", "eV": {"r²SCAN+rVV10": 0.88, "HSE06-D3(BJ)": 0.78, "optB88-vdW": 0.63, "rev-vdW-DF2": 1.01}, "agreement": "The slab's 4 methods with dispersion agree on the sign, and span 0.38 eV, or 43% of r²SCAN+rVV10's value."}, {"quantity": "reaction energy with its last product in the gas, from the layer and the gas apart", "eV": {"r²SCAN+rVV10": 0.99, "HSE06-D3(BJ)": 0.93, "optB88-vdW": 0.83, "rev-vdW-DF2": 1.12}, "agreement": "The slab's 4 methods with dispersion agree on the sign, and span 0.29 eV, or 29% of r²SCAN+rVV10's value."}], "states": [{"state": "the reaction's top", "energy_eV": 1.34, "lengths_Å": {"Ru158–O128": 2.74, "Ru158–C169": 2.76}, "height_of_its_Ru_above_the_undisturbed_layer's_highest_heavy_atom_Å": 1.1, "bonded_neighbours_Å": {"O128": "C127 1.43, Si116 1.65", "Ru158": "C171 1.88, C173 1.89, C160 2.07, C162 2.13, C159 2.25, C161 2.31", "C169": "O170 1.13"}, "bader_charges_e": {"O128": -1.4, "Ru158": 0.88, "C169": 1.14}, "gap_eV": {"r²SCAN+rVV10": 1.53, "HSE06-D3(BJ)": 2.43}, "dipole_e_Å": 0.83}, {"state": "the products on the surface", "energy_eV": 0.88, "lengths_Å": {"Ru158–O128": 2.33, "Ru158–C169": 5.28}, "height_of_its_Ru_above_the_undisturbed_layer's_highest_heavy_atom_Å": 0.0, "bonded_neighbours_Å": {"O128": "C127 1.45, Si116 1.67, Ru158 2.33", "Ru158": "C171 1.88, C173 1.88, C160 2.06, C162 2.15, C161 2.26, C159 2.26, O128 2.33", "C169": "O170 1.13"}, "bader_charges_e": {"O128": -1.39, "Ru158": 0.9, "C169": 1.21}, "gap_eV": {"r²SCAN+rVV10": 1.53, "HSE06-D3(BJ)": 2.47}, "dipole_e_Å": 0.65}, {"state": "the surface without what leaves", "energy_eV": 0.99, "lengths_Å": {"Ru158–O128": 2.27}, "height_of_its_Ru_above_the_undisturbed_layer's_highest_heavy_atom_Å": 0.1, "bonded_neighbours_Å": {"O128": "C127 1.45, Si116 1.67, Ru158 2.27", "Ru158": "C171 1.87, C173 1.88, C160 2.07, C162 2.15, C159 2.25, C161 2.26, O128 2.27"}, "bader_charges_e": {"O128": -1.39, "Ru158": 0.91}, "gap_eV": {"r²SCAN+rVV10": 1.66, "HSE06-D3(BJ)": 2.59}, "dipole_e_Å": 0.8}]}], "rates": {"celsius": [150, 250, 350], "gas_pressure_Pa": 10, "log10_collisions_with_a_site_per_second": [4.2, 4.2, 4.1], "the_whole_molecule": {"vibrations": "estimated", "entropy_of_adsorption_J_per_mol_K_at_250_C_and_1_bar": -184, "desorption": {"log10_prefactor_per_second_at_250_C": 17.6, "arrhenius_activation_energy_eV_at_250_C": {"r²SCAN+rVV10": 0.7, "rev-vdW-DF2": 0.56, "optB88-vdW": 0.92, "HSE06-D3(BJ)": 0.81}, "log10_rate_constant_per_second": {"r²SCAN+rVV10": [9.2, 10.8, 11.9], "rev-vdW-DF2": [10.8, 12.1, 13.0], "optB88-vdW": [6.6, 8.7, 10.1], "HSE06-D3(BJ)": [7.9, 9.8, 11.0], "spread": [4.2, 3.4, 2.9]}}, "log10_share_of_sites_taken_if_it_did_not_react": {"r²SCAN+rVV10": [-4.9, -6.6, -7.7], "rev-vdW-DF2": [-6.6, -7.9, -8.8], "optB88-vdW": [-2.4, -4.5, -6.0], "HSE06-D3(BJ)": [-3.7, -5.6, -6.9], "spread": [4.2, 3.4, 2.8]}}, "reactions": [{"equation": "O–H* + Ru(tmm)(CO)₃ → O–Ru(CO)₃(tmm·H)*"}, {"equation": "Ru(tmm)(CO)₃ → Ru(tmm)(CO)₂* + CO", "vibrations": "estimated", "over_its_transition_state_from_the_bound_molecule": {"log10_prefactor_per_second_at_250_C": 13.4, "log10_rate_constant_per_second": {"r²SCAN+rVV10": [-10.8, -6.2, -3.1], "rev-vdW-DF2": [-10.6, -6.0, -2.9], "optB88-vdW": [-10.8, -6.2, -3.1], "HSE06-D3(BJ)": [-11.3, -6.6, -3.4], "spread": [0.7, 0.6, 0.5]}}, "log10_rate_per_site_per_second_if_it_were_the_only_reaction": {"r²SCAN+rVV10": [-15.8, -12.8, -10.8], "rev-vdW-DF2": [-17.2, -14.0, -11.8], "optB88-vdW": [-13.2, -10.7, -9.0], "HSE06-D3(BJ)": [-15.0, -12.2, -10.3], "spread": [4.0, 3.3, 2.8]}}, {"equation": "[C₅H₁₃O₂Si]* + Ru(tmm)(CO)₃ → [C₅H₁₃O₂Si]Ru(tmm)(CO)₂* + CO, where the inhibitor's group is in square brackets", "vibrations": "estimated", "over_its_transition_state_from_the_bound_molecule": {"log10_prefactor_per_second_at_250_C": 13.4, "log10_rate_constant_per_second": {"r²SCAN+rVV10": [-11.9, -7.1, -3.8], "rev-vdW-DF2": [-10.9, -6.2, -3.1], "optB88-vdW": [-11.5, -6.8, -3.5], "HSE06-D3(BJ)": [-12.7, -7.7, -4.3], "spread": [1.8, 1.5, 1.2]}}, "log10_rate_per_site_per_second_if_it_were_the_only_reaction": {"r²SCAN+rVV10": [-16.9, -13.7, -11.5], "rev-vdW-DF2": [-17.5, -14.2, -11.9], "optB88-vdW": [-13.9, -11.3, -9.5], "HSE06-D3(BJ)": [-16.4, -13.3, -11.2], "spread": [3.6, 2.9, 2.4]}}]}}, "notes_on_the_results": {"doubts": ["This is one patch of 1.5 nm² of one glass, whose sites differ from each other and from other patches'. It has a hollow about 5 Å deep. In r²SCAN+rVV10 its three water molecules gain 1.35, 1.05 and 0.44 eV in turn, so the last is too weakly bound to stay even in moist air, and the second would probably desorb in a hot, dry reactor."]}, "run_times": ["annealing of the layer with the learned potential PET-MAD and D3(BJ), 2 runs (157 to 177 atoms): 914 to 967 s each on 16 vCPUs (AMD EPYC, Intel Xeon).", "search for the precursor's poses on the layer with the learned potential PET-MAD and D3(BJ), 2 runs (174 to 194 atoms): 1,177 to 1,212 s each on 16 vCPUs (AMD EPYC).", "search for the precursor's reaction in the layer with the learned potential PET-MAD and D3(BJ), 6 runs (174 to 194 atoms): 2,786 to 4,752 s each on 16 vCPUs (AMD EPYC).", "r²SCAN+rVV10 relaxation of a molecule in the DFT code, with the learned potential PET-MAD choosing the steps, 2 runs (2 to 17 atoms): 14 to 42 s each on 8 vCPUs (AMD EPYC).", "r²SCAN+rVV10 single point of a molecule in the DFT code, with a search for lower electronic states, 2 runs (2 to 17 atoms): 18 to 45 s each on 8 vCPUs (AMD EPYC).", "r²SCAN+rVV10 relaxation, with the learned potential PET-MAD choosing the steps, 25 runs (157 to 194 atoms): 40 to 792 s each on 16 vCPUs (AMD EPYC, Intel Xeon).", "anneals by molecular dynamics, and relaxations with a learned potential, and not DFT, 10 runs (174 to 194 atoms): 59 to 207 s each on one shared H100.", "r²SCAN+rVV10 single point, with a search for lower electronic states, 20 runs (157 to 194 atoms): 160 to 838 s each on 16 vCPUs (AMD EPYC, Intel Xeon).", "r²SCAN+rVV10 search for a saddle in the DFT code, with the learned potential PET-MAD choosing the steps, 10 runs (174 to 194 atoms): 252 to 1,316 s each on 16 vCPUs (AMD EPYC, Intel Xeon).", "rev-vdW-DF2 single point, with a search for lower electronic states, 2 runs (157 to 177 atoms): 60 to 68 s each on 16 vCPUs (AMD EPYC).", "optB88-vdW single point, with a search for lower electronic states, 2 runs (157 to 177 atoms): 60 to 104 s each on 16 vCPUs (AMD EPYC, Intel Xeon).", "HSE06-D3(BJ) single point, with a search for lower electronic states, 2 runs (157 to 177 atoms): 602 to 772 s each on 16 vCPUs (Intel Xeon).", "ωB97M-V single point, with a search for lower electronic states (177 atoms): 1,894 s on 16 vCPUs (AMD EPYC).", "rev-vdW-DF2 single point of a molecule in the DFT code, with a search for lower electronic states, 2 runs (2 to 17 atoms): 12 to 36 s each on 8 vCPUs (AMD EPYC).", "optB88-vdW single point of a molecule in the DFT code, with a search for lower electronic states, 2 runs (2 to 17 atoms): 10 to 38 s each on 8 vCPUs (AMD EPYC).", "HSE06-D3(BJ) single point of a molecule in the DFT code, with a search for lower electronic states (17 atoms): 16 s on one H200.", "ωB97M-V single point of a molecule in the DFT code, with a search for lower electronic states (17 atoms): 24 s on one H200.", "HSE06-D3(BJ) single point of a molecule in the DFT code, with a search for lower electronic states (2 atoms): 11 s on 8 vCPUs (AMD EPYC).", "ωB97M-V single point of a molecule in the DFT code, with a search for lower electronic states (2 atoms): 28 s on 8 vCPUs (AMD EPYC).", "rev-vdW-DF2 single points on 9 structures in the DFT code, with a search for lower electronic states, 2 runs (174 to 194 atoms): 609 to 2,005 s each on 16 vCPUs (AMD EPYC, Intel Xeon).", "optB88-vdW single points on 9 structures in the DFT code, with a search for lower electronic states, 2 runs (174 to 194 atoms): 1,741 to 1,934 s each on 16 vCPUs (AMD EPYC, Intel Xeon).", "HSE06-D3(BJ) single points on 9 structures in the DFT code, with a search for lower electronic states, 2 runs (174 to 194 atoms): 5,031 to 11,553 s each on 16 vCPUs (AMD EPYC, Intel Xeon).", "a run of the DFT code that needed more memory (194 atoms): 11,215 s on 16 vCPUs (Intel Xeon).", "ωB97M-V single points on 9 structures in the DFT code, with a search for lower electronic states (194 atoms): 49,619 s on 32 vCPUs (Intel Xeon).", "r²SCAN+rVV10 force constants by finite differences in the DFT code, 3 runs (157 to 174 atoms): 524 to 2,983 s each on 16 vCPUs (AMD EPYC, Intel Xeon).", "r²SCAN+rVV10 force constants by finite differences in the DFT code (17 atoms): 810 s on 8 vCPUs (AMD EPYC)."]}